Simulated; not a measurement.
{"formula": "La5Pt2Sb", "space_group": "I4/mcm", "property": "relaxed structure and formation energy", "method": {"name": "r²SCAN", "program": "dft", "known_error": "On alloys and other crystals with few anions or none in our tests, it missed measured formation enthalpies by 0.05 eV per atom and volumes by 1.5% on average. Its competing phases and elements may have used any of our builds. Put on one zero, their energies agreed within 0.13 meV per atom in nine of ten, but about one magnetic run in fifty ended in another state."}, "notes": ["A learned potential took the relaxation's first steps, and DFT finished it. No distortion of lower symmetry was looked for, except any that an order of spins or orbitals brings, so the crystal may be unstable against one.", "The values with spin–orbit coupling rest on a further run, with no atom moved and the spins started along c. All the others leave it out.", "The hull is built from a list of measured and predicted phases of these elements, in the same method. Most of those were relaxed by a learned potential and then loosely by DFT, which in a few left the potential's cell as it was.", "In our tests the cohesive energies of 22 transition metals missed by 0.4 eV per atom on average, and a compound carries its elements' errors in proportion.", "The states at the Fermi level are averaged over about 0.1 eV.", "A label such as La1 counts that element's sites, in the structure's order.", "The formation energy is relative to double hcp La, fcc Pt and rhombohedral Sb.", "Our list of phases has no other structure of this formula, so none was compared."], "caution": "Some of these results are doubtful; see the notes after them.", "structure": {"cell": {"a": 8.287, "c": 13.927}, "sites": [["La", "4c", 0, 0, 0], ["La", "16l", 0.1564, 0.6564, 0.1372], ["Pt", "8h", 0.3581, 0.8581, 0], ["Sb", "4a", 0, 0, 0.25]], "relaxed_in": "r²SCAN", "before_relaxation": {"source": "a calculated one from the Alexandria database", "space_group": "I4/mcm", "cell": {"a": 8.281, "c": 13.86}, "sites": [["La", "4c", 0, 0, 0], ["La", "16l", 0.1582, 0.6582, 0.1384], ["Pt", "8h", 0.3612, 0.8612, 0], ["Sb", "4a", 0, 0, 0.25]]}}, "values": {"formation_energy_eV_per_atom": -1.052, "energy_above_hull_meV_per_atom": 27, "cohesive_energy_eV_per_atom": 5.25, "band_gap_eV": 0.0, "states_at_fermi_level_per_eV_per_atom": 0.84, "unenhanced_sommerfeld_coefficient_mJ_per_K2_per_mol_of_atoms": 1.99, "density_g_per_cm3": 8.38, "volume_Å3_per_atom": 29.89, "magnetic_order": "ferromagnetic", "kind_of_order_is_decided_in_this_method": false, "net_moment_μB_per_formula_unit": 0.53, "formation_energy_with_spin_orbit_eV_per_atom": -1.046, "band_gap_with_spin_orbit_eV": 0.0, "states_at_fermi_level_with_spin_orbit_per_eV_per_atom": 0.84, "dimensions_of_bonding": 3, "is_polar": false, "nearest_neighbours_Å": {"La–Pt": 3.04, "La–Sb": 3.48}, "neighbours": {"La1": "4 Pt at 3.19 Å, 2 Sb at 3.48 Å and 8 La at 3.67 Å", "La2": "3 Pt (1 at 3.04 and 2 at 3.13 Å), 2 Sb at 3.50 Å and 5 La (3 at 3.67, 1 at 3.82 and 1 at 3.83 Å)", "Pt": "8 La (2 at 3.04, 4 at 3.13 and 2 at 3.19 Å) and 1 Pt at 3.33 Å", "Sb": "10 La (2 at 3.48 and 8 at 3.50 Å)"}, "lowest_mixture_of_other_formulas": [{"formula": "La5PtSb2", "space_group": "Pnma", "share_of_atoms": 0.5, "formation_energy_eV_per_atom": -1.15, "structure_is_by_analogy": true}, {"formula": "La4Pt3", "space_group": "R-3c", "share_of_atoms": 0.292, "formation_energy_eV_per_atom": -1.126, "structure_is_from": "Alexandria"}, {"formula": "La7Pt3", "space_group": "P6_3mc", "share_of_atoms": 0.208, "formation_energy_eV_per_atom": -0.844, "structure_is_from": "the Materials Project"}], "energy_above_that_mixture_meV_per_atom": 27}, "notes_on_the_results": {"notes": ["The relaxed crystal is itself among the listed phases, one built by analogy with a form of Y₅Pt₂Sb.", "The magnetic order is undecided, since the lowest states are too close to rank with confidence. DFT often gives a metal weak moments that the real one lacks, so this one's may not be real."]}, "run_times": {"relaxation_and_ground_state": ["The learned potential PET-MAD, first guess at the structure, which DFT may not use (16 atoms): 13 s on 4 vCPUs (AMD EPYC).", "r²SCAN single point, 7 runs (16 atoms): from 13 s (75 k-points, light settings) to 40 s (75 k-points, spin-polarised, light settings) on 4 vCPUs (AMD EPYC), summing to 3.8 min.", "r²SCAN single point, 4 runs (16 atoms, spin-polarised): from 17 s to 1.9 min (both of those: 75 k-points, light settings) on 16 vCPUs, summing to 3.6 min.", "r²SCAN relaxation (16 atoms, 5×5×5 k-mesh, spin-polarised, 5 steps): 41 s on 16 vCPUs (AMD EPYC).", "r²SCAN single point with band energies (16 atoms, 200 k-points, bands at 61 k-points, spin-polarised): 51 s on 16 vCPUs (AMD EPYC).", "r²SCAN single point with density of states (16 atoms, 75 k-points, 600-point k-mesh for the density of states, spin-polarised): 38 s on 16 vCPUs (AMD EPYC).", "r²SCAN+SOC single point with density of states (16 atoms, 75 k-points, 600-point k-mesh for the density of states): 2.6 min on 16 vCPUs (AMD EPYC).", "Together these used 2.5 vCPU-hours."]}}